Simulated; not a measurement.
{"material": "amorphous Ba₀.₆Y₀.₄O₁.₂ on SiGe₃", "family": "amorphous insulators on silicon, germanium and other cubic channels", "design": {"channel": "SiGe3", "host": "Ba", "guest": "Y", "share": 0.4, "nitrogen": 0}, "what": "one cell of amorphous Ba₀.₆Y₀.₄O₁.₂", "formula": "Ba24Y16O48", "method": "Quenched from the melt with the learned potential PET-MAD, which also gave the vibrations, and relaxed with its cell in r²SCAN (our DFT code). The gap with vibrations is from one snapshot, so its difference from the gap at rest is noisy. A gap is at Γ. It passes over one filled level for every 20 anions, and up to as many empty ones that are spread over fewer than ten atoms. The optical permittivity is from r²SCAN in VASP.", "check_against_measurements": {"summary": "This method failed its check, against internal photoemission from one group on 12 channels and photoemission from seven groups on silicon. Between channels, a change in the insulator's conduction edge over the channel's valence edge was 0.68 eV off (root mean square), where 0.5 was allowed and predicting no change gives 0.70. A change of insulator was 0.69 eV off for electrons, against 0.64, and 0.87 for holes, against 0.92. Without silica, both were about twice as far off as predicting no change. Against internal photoemission, the conduction edges of insulators other than silica lay 0.5 eV too low on silicon, on average, and 0.5 eV too high on germanium. Barriers for holes were 0.7 eV too high on average, and Al₂O₃'s and HfO₂'s on silicon 0.9 to 2.3 eV too high. Nine of the alloy channels weren't compared, SiGe among them. The channel's gap, which the barrier for electrons subtracts, is unchecked, as are the density, the permittivity and the bonds.", "properties": {}}, "caveats": ["By our own rule, a cell is partly crystallised if its cations' strongest Bragg peak is over half a perfect crystal's. Glassy ones have 0.15 to 0.4 of it, and some lie between.", "The hybrid's gaps of these glasses can miss those of real films by about 2 eV either way. Silica's is 9.9 eV against a measured 8.9 (Afanas'ev and Stesmans, 2000)."], "quench_ps": 13.8, "partly_crystallised": false, "density_g_cm3": 4.888, "optical_permittivity_zz": 3.557, "gap_ev": {"r2scan": 2.732, "hse06": 3.65, "dielectric_dependent_pbe0": 4.634, "dielectric_dependent_pbe0_with_vibrations": 4.591}, "cations": {"Ba": {"anions_around": 4.917, "median_bond_angstrom": 2.67}, "Y": {"anions_around": 5.125, "median_bond_angstrom": 2.228}}, "largest_force_left_ev_angstrom": 0.05, "structure_from_learned_potential": {"lattice_angstrom": [[12.309, 0.0, 0.0], [0.0, 12.309, 0.0], [0.0, 0.0, 12.309]], "sites_fractional": [["O", 0.5145, 0.5808, 0.8498], ["O", 0.4203, 0.6609, 0.2616], ["Ba", 0.962, 0.0619, 0.1851], ["O", 0.33, 0.3228, 0.9054], ["O", 0.4581, 0.1525, 0.5373], ["Y", 0.7802, 0.2493, 0.7165], ["Ba", 0.2289, 0.5745, 0.259], ["Ba", 0.7142, 0.2754, 0.1328], ["O", 0.1084, 0.4082, 0.6954], ["O", 0.1121, 0.9181, 0.1754], ["Ba", 0.2488, 0.124, 0.4968], ["O", 0.1967, 0.6931, 0.4651], ["Ba", 0.5195, 0.7925, 0.8405], ["Y", 0.7067, 0.4877, 0.5972], ["Y", 0.0407, 0.3527, 0.2188], ["Ba", 0.7598, 0.0521, 0.9243], ["O", 0.6985, 0.2541, 0.8816], ["O", 0.0266, 0.5305, 0.1989], ["O", 0.5989, 0.9512, 0.4167], ["Y", 0.2238, 0.2483, 0.0352], ["O", 0.6264, 0.3343, 0.6561], ["O", 0.836, 0.6732, 0.9852], ["O", 0.7502, 0.5071, 0.4302], ["O", 0.0305, 0.655, 0.7562], ["Y", 0.9553, 0.4928, 0.7199], ["O", 0.2949, 0.3817, 0.1453], ["Ba", 0.51, 0.0115, 0.075], ["Ba", 0.3818, 0.8135, 0.4074], ["Y", 0.7238, 0.9419, 0.2869], ["Ba", 0.6558, 0.7445, 0.499], ["O", 0.2262, 0.9562, 0.3902], ["O", 0.9076, 0.1404, 0.7944], ["O", 0.5926, 0.288, 0.3866], ["Ba", 0.5485, 0.5033, 0.3193], ["O", 0.7902, 0.5935, 0.7097], ["O", 0.7592, 0.8677, 0.6267], ["O", 0.4812, 0.7906, 0.6156], ["Y", 0.0651, 0.0629, 0.7534], ["O", 0.7832, 0.9306, 0.1067], ["Ba", 0.3173, 0.0232, 0.8616], ["Y", 0.2556, 0.0221, 0.2157], ["O", 0.3709, 0.1385, 0.3054], ["O", 0.5401, 0.0332, 0.847], ["Ba", 0.0331, 0.5496, 0.996], ["Ba", 0.5731, 0.9982, 0.6289], ["O", 0.5426, 0.5274, 0.5411], ["O", 0.1255, 0.1904, 0.8868], ["O", 0.6376, 0.091, 0.224], ["O", 0.5726, 0.7931, 0.0422], ["O", 0.6614, 0.48, 0.125], ["O", 0.2637, 0.6469, 0.0683], ["O", 0.3873, 0.9004, 0.2017], ["Ba", 0.154, 0.8157, 0.0005], ["Y", 0.9647, 0.2626, 0.9276], ["O", 0.9082, 0.4228, 0.8715], ["Ba", 0.8259, 0.5522, 0.251], ["Ba", 0.8631, 0.7622, 0.7854], ["Y", 0.7344, 0.7651, 0.0959], ["Ba", 0.4025, 0.492, 0.006], ["O", 0.8748, 0.3231, 0.2519], ["O", 0.0696, 0.3521, 0.0415], ["Y", 0.4843, 0.3348, 0.5337], ["O", 0.3161, 0.0939, 0.0529], ["Y", 0.5325, 0.122, 0.3684], ["O", 0.1275, 0.9207, 0.8267], ["O", 0.3723, 0.4043, 0.406], ["Y", 0.8572, 0.9882, 0.5511], ["O", 0.3547, 0.8411, 0.9497], ["Ba", 0.7084, 0.508, 0.918], ["O", 0.8545, 0.3775, 0.6227], ["Y", 0.2928, 0.2972, 0.2925], ["O", 0.2163, 0.1342, 0.6922], ["O", 0.7603, 0.1266, 0.591], ["O", 0.8746, 0.1702, 0.0413], ["O", 0.7306, 0.7599, 0.2745], ["Ba", 0.5096, 0.2481, 0.8095], ["Ba", 0.1995, 0.4747, 0.5195], ["Y", 0.2268, 0.3005, 0.7595], ["Ba", 0.7959, 0.2878, 0.4341], ["O", 0.1508, 0.1872, 0.2025], ["Ba", 0.1474, 0.789, 0.6597], ["O", 0.1431, 0.3597, 0.3658], ["O", 0.3537, 0.3709, 0.6541], ["O", 0.0208, 0.9579, 0.6088], ["Y", 0.4096, 0.7552, 0.1117], ["Ba", 0.0689, 0.8413, 0.3676], ["O", 0.8736, 0.9785, 0.3734], ["Ba", 0.4162, 0.5874, 0.6751]]}, "structure_after_r2scan": {"lattice_angstrom": [[12.573, 0.082, 0.158], [0.082, 11.888, 0.169], [0.158, 0.169, 12.473]], "sites_fractional": [["O", 0.5166, 0.5655, 0.8462], ["O", 0.4212, 0.6583, 0.2583], ["Ba", 0.9585, 0.0683, 0.206], ["O", 0.3107, 0.3172, 0.8872], ["O", 0.4572, 0.1497, 0.5106], ["Y", 0.7705, 0.2295, 0.7329], ["Ba", 0.2222, 0.5906, 0.2545], ["Ba", 0.7294, 0.2908, 0.1561], ["O", 0.1074, 0.413, 0.6751], ["O", 0.1101, 0.9235, 0.1996], ["Ba", 0.2578, 0.151, 0.4892], ["O", 0.2042, 0.6997, 0.4657], ["Ba", 0.5422, 0.7976, 0.8417], ["Y", 0.7034, 0.4791, 0.6131], ["Y", 0.0502, 0.3547, 0.22], ["Ba", 0.7536, 0.0424, 0.9686], ["O", 0.6961, 0.2669, 0.8953], ["O", 0.029, 0.5377, 0.1988], ["O", 0.595, 0.9519, 0.4086], ["Y", 0.2135, 0.2443, 0.023], ["O", 0.6206, 0.3159, 0.6552], ["O", 0.8234, 0.6799, 0.968], ["O", 0.7602, 0.5021, 0.4533], ["O", 0.0246, 0.6476, 0.7664], ["Y", 0.9517, 0.4872, 0.7193], ["O", 0.3034, 0.3827, 0.1163], ["Ba", 0.4878, 0.0267, 0.0705], ["Ba", 0.3848, 0.8199, 0.403], ["Y", 0.7244, 0.9293, 0.2817], ["Ba", 0.6479, 0.7394, 0.5028], ["O", 0.2353, 0.9738, 0.3944], ["O", 0.8975, 0.1246, 0.8142], ["O", 0.6108, 0.2872, 0.3739], ["Ba", 0.5621, 0.5179, 0.3181], ["O", 0.7887, 0.587, 0.7168], ["O", 0.7443, 0.8584, 0.6281], ["O", 0.4783, 0.7924, 0.6222], ["Y", 0.0548, 0.0571, 0.7526], ["O", 0.7982, 0.9008, 0.1219], ["Ba", 0.3207, 0.0184, 0.8384], ["Y", 0.252, 0.0282, 0.2193], ["O", 0.3911, 0.1431, 0.2634], ["O", 0.5295, 0.0447, 0.8395], ["Ba", 0.0093, 0.5643, 0.9947], ["Ba", 0.5697, 0.0065, 0.6214], ["O", 0.5449, 0.5257, 0.5424], ["O", 0.1145, 0.1909, 0.8749], ["O", 0.6438, 0.0864, 0.2028], ["O", 0.5783, 0.7965, 0.0463], ["O", 0.7088, 0.5302, 0.1437], ["O", 0.2579, 0.6646, 0.0705], ["O", 0.3759, 0.8972, 0.1924], ["Ba", 0.1702, 0.8499, 0.0159], ["Y", 0.9586, 0.2576, 0.9328], ["O", 0.9123, 0.4242, 0.8761], ["Ba", 0.8491, 0.5712, 0.2907], ["Ba", 0.8608, 0.768, 0.7839], ["Y", 0.725, 0.73, 0.1052], ["Ba", 0.3491, 0.5116, 0.963], ["O", 0.8957, 0.2988, 0.2708], ["O", 0.0628, 0.3465, 0.0428], ["Y", 0.4903, 0.3322, 0.5258], ["O", 0.2859, 0.0735, 0.0366], ["Y", 0.5385, 0.1233, 0.3491], ["O", 0.129, 0.9159, 0.8246], ["O", 0.3888, 0.3962, 0.3924], ["Y", 0.8494, 0.9735, 0.5524], ["O", 0.3732, 0.8363, 0.9385], ["Ba", 0.7112, 0.503, 0.9174], ["O", 0.8456, 0.3625, 0.6435], ["Y", 0.3082, 0.3064, 0.2687], ["O", 0.2, 0.1274, 0.6764], ["O", 0.7622, 0.117, 0.5979], ["O", 0.8704, 0.17, 0.057], ["O", 0.7138, 0.7447, 0.2897], ["Ba", 0.5084, 0.2681, 0.8235], ["Ba", 0.2188, 0.4788, 0.5087], ["Y", 0.2155, 0.2953, 0.7452], ["Ba", 0.7997, 0.2799, 0.4502], ["O", 0.1637, 0.1962, 0.2047], ["Ba", 0.1453, 0.779, 0.6715], ["O", 0.1643, 0.3779, 0.3488], ["O", 0.3516, 0.3581, 0.6401], ["O", 0.0045, 0.9388, 0.6199], ["Y", 0.415, 0.7527, 0.1064], ["Ba", 0.0776, 0.8549, 0.3919], ["O", 0.865, 0.9683, 0.3779], ["Ba", 0.42, 0.5924, 0.6756]]}, "run_times": ["r²SCAN and HSE06 on the channel's crystal in our DFT code (8 atoms): 227 s on 16 vCPUs (AMD EPYC).", "melt, quench and vibrations of the glass with PET-MAD, 6 runs (88 atoms): 1,200 to 1,798 s each on 4 vCPUs (AMD EPYC).", "r²SCAN relaxation of the glass in our DFT code, 6 runs (88 atoms): 262 to 971 s each on 16 vCPUs (AMD EPYC, Intel Xeon).", "levels of the glass in our DFT code, once with HSE06 and twice with dielectric-dependent PBE0, 6 runs (88 atoms): 263 to 503 s each on 16 vCPUs (AMD EPYC, Intel Xeon).", "melt and quench of the insulator on the channel with PET-MAD, 10 runs (214 atoms): 664 to 1,320 s each on 16 vCPUs (AMD EPYC, Intel Xeon).", "r²SCAN relaxation of the stack in our DFT code, 10 runs (214 atoms): 333 to 560 s each on 16 vCPUs (AMD EPYC, Intel Xeon)."]}